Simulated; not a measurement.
{"formula": "Zr3Pd4Bi2Sb2", "space_group": "I-42m", "property": "Seebeck coefficient against doping and temperature", "of": {"carriers": "holes"}, "method": {"name": "Boltzmann equation at a constant relaxation time, on r²SCAN's bands with spin–orbit coupling", "program": "The DFT code and BoltzTraP2 26.3.1", "known_error": "In our tests on 18 doped crystals with gaps under 1 eV in r²SCAN, it missed 76 measured coefficients by 24 μV/K in the median, and nine in ten by under 100."}, "notes": ["BoltzTraP2 interpolated the bands from 195 k-points that symmetry leaves distinct, and misses further points near the edges by about 2 meV.", "In an intermetallic compound of a transition metal, HSE06 can make the gap far too wide.", "Each mass is that of one parabolic band with as many holes and the same conductivity or Seebeck coefficient. Those are of the holes alone, and count the undoped crystal's own among them.", "The values without an axis are for grains of all orientations side by side.", "While one sign of carrier conducts, the coefficient depends on how the relaxation time changes with energy, and not on its length. The second set of values has scattering in proportion to the density of states, which in doped crystals missed measurements by more, nearly always falling short, and sometimes had the wrong sign.", "Doping only moves the Fermi level in the static crystal's bands, which is crude at 10²¹ per cm³. Phonon drag and polarons are left out, and whether the crystal can be so doped or so heated isn't calculated."], "caution": "Some of these results are doubtful; see the notes after them.", "values": {"net_doping_per_cm3": [1e+18, 1e+19, 1e+20, 1e+21], "seebeck_coefficient_microvolt_per_K": {"300 K": [591, 394, 207, 75], "600 K": [611, 494, 300, 126], "900 K": [-28, 344, 345, 160]}, "seebeck_coefficient_with_scattering_by_density_of_states_microvolt_per_K": {"300 K": [523, 327, 148, 28], "600 K": [465, 418, 226, 62], "900 K": [-171, 188, 274, 100]}, "seebeck_coefficient_by_axis_microvolt_per_K": {"a": {"300 K": [594, 397, 211, 77], "600 K": [633, 498, 303, 126], "900 K": [33, 376, 346, 158]}, "c": {"300 K": [585, 388, 200, 68], "600 K": [566, 485, 292, 126], "900 K": [-126, 281, 343, 164]}}, "conductivity_over_relaxation_time_1e18_per_ohm_m_s": {"300 K": [0.027, 0.27, 2.8, 27], "600 K": [0.029, 0.26, 2.6, 23], "900 K": [0.22, 0.3, 2.2, 20]}, "conductivity_over_relaxation_time_by_axis_1e18_per_ohm_m_s": {"a": {"300 K": [0.027, 0.27, 2.8, 29], "600 K": [0.029, 0.27, 2.7, 24], "900 K": [0.2, 0.3, 2.3, 20]}, "c": {"300 K": [0.028, 0.28, 2.8, 24], "600 K": [0.028, 0.25, 2.5, 21], "900 K": [0.26, 0.3, 2.1, 18]}}, "undoped_seebeck_coefficient_microvolt_per_K": {"600 K": -70, "900 K": -90}, "undoped_seebeck_coefficient_with_scattering_by_density_of_states_microvolt_per_K": {"600 K": -301, "900 K": -212}, "undoped_seebeck_coefficient_by_axis_microvolt_per_K": {"a": {"600 K": 40, "900 K": -30}, "c": {"600 K": -226, "900 K": -181}}, "undoped_conductivity_over_relaxation_time_1e18_per_ohm_m_s": {"600 K": 0.012, "900 K": 0.22}, "undoped_conductivity_over_relaxation_time_by_axis_1e18_per_ohm_m_s": {"a": {"600 K": 0.011, "900 K": 0.2}, "c": {"600 K": 0.015, "900 K": 0.26}}, "undoped_carriers_of_each_sign_per_cm3": {"600 K": 2.1e+17, "900 K": 4.1e+18}, "fermi_level_below_the_valence_band_top_eV": {"300 K": [-0.11, -0.05, 0.02, 0.16], "600 K": [-0.28, -0.16, -0.03, 0.13], "900 K": [-0.36, -0.29, -0.12, 0.09]}, "conductivity_mass_in_electron_masses": {"300 K": [1.0, 1.0, 1.0, 1.0], "600 K": [1.1, 1.1, 1.1, 1.2], "900 K": [1.3, 1.3, 1.3, 1.4]}, "seebeck_mass_in_electron_masses": {"300 K": [2.1, 2.1, 2.2, 2.6], "600 K": [2.3, 2.3, 2.4, 2.4], "900 K": [2.3, 2.3, 2.3, 2.2]}, "highest_power_factor_over_relaxation_time_1e10_W_per_m_K2_s": {"300 K": 16, "600 K": 38, "900 K": 50}, "doping_at_that_power_factor_per_cm3": {"300 K": 6e+20, "600 K": 7e+20, "900 K": 8e+20}, "seebeck_coefficient_at_that_power_factor_microvolt_per_K": {"300 K": 98, "600 K": 155, "900 K": 175}, "with_a_coefficient_of_at_least_100_microvolt_per_K": {"highest_power_factor_over_relaxation_time_1e10_W_per_m_K2_s": {"300 K": 16}, "doping_at_that_power_factor_per_cm3": {"300 K": 6e+20}, "seebeck_coefficient_at_that_power_factor_microvolt_per_K": {"300 K": 101}}, "gap_of_these_bands_eV": 0.67}, "structure": {"cell": {"a": 6.44, "c": 12.498}, "sites": [["Zr", "2a", 0, 0, 0], ["Zr", "4d", 0, 0.5, 0.25], ["Pd", "8i", 0.2362, 0.2362, 0.1255], ["Bi", "4e", 0, 0, 0.2669], ["Sb", "4c", 0, 0.5, 0]], "relaxed_in": "r²SCAN", "starting_structure": "a calculated one from the Open Quantum Materials Database"}, "ground_state": {"method": "r²SCAN", "program": "dft", "energy_above_hull_meV_per_atom": 10, "magnetic_order": "none"}, "notes_on_the_results": {"notes": ["The undoped crystal's own electrons and holes change the coefficient by 10 μV/K or more up to 10¹⁸ per cm³ at 600 K and up to 10¹⁹ at 900 K, and the second set's often at heavier doping and lower temperature too. Those values, of which some even have their sign reversed, hang on the gap, and on giving electrons and holes the same relaxation time. HSE06 gives these bands a gap of 0.78 eV.", "The bands have a gap of 0.67 eV, against a gap of 0.74 eV without spin–orbit coupling.", "Within 0.3 eV of their top, the valence bands have maxima at Γ (one valley, shared by 2 bands), at the zone-boundary point k = (0.5, 0.5, 0) (one valley, in one spin–orbit branch, 0.11 eV lower), at the zone-boundary point k = (0.5, 0.5, 0) (2 valleys, in one spin–orbit branch, 0.11 eV lower) and at Γ (one valley, 0.19 eV lower). Here k is in the reciprocal axes of the conventional cell. Valleys with a barrier of under 15 meV between them count as one. Where the coupling parts the spins, a valley that is named for a point may lie beside it.", "The undoped values hang on the gap, and the coefficient above all on the assumption that electrons and holes have the same relaxation time. At 300 K the gap is too wide for the sums to give them.", "The highest power factor is sought among the dopings of 10¹⁷ to 10²¹ per cm³ that give the coefficient the carriers' own sign, and leave the Fermi level within 0.5 eV of the gap. At 300 K its coefficient is under 100 μV/K in size, so the carriers' own conduction of heat would leave a poor thermoelectric.", "The remaining notes are on the crystal's structure and ground state.", "Without spin–orbit coupling, a narrow gap in r²SCAN of a compound of Sb, Te, Hg or Tl can be too wide as well as too narrow."]}, "run_times": {"this_property": ["r²SCAN+SOC single point with band energies, 3 runs (11 atoms, 75 k-points): from 33 s (bands at 20 k-points) to 3.8 min (bands at 103 k-points) on 16 vCPUs (Intel Xeon), summing to 5.7 min.", "BoltzTraP2, band interpolation and Boltzmann transport (11 atoms, 24 bands, 195 irreducible k-points): 6 s on 4 vCPUs (AMD EPYC).", "BoltzTraP2, band interpolation and search for valleys (11 atoms, 24 bands, 195 irreducible k-points): 3 s on 4 vCPUs (AMD EPYC).", "Together these used 92 vCPU-minutes."]}}